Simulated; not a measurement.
{"formula": "Li2PmTbTe4", "space_group": "P2/m", "property": "Bader charges", "method": {"name": "r²SCAN+rVV10, with Bader's analysis of the density", "program": "our DFT code", "known_error": "In our tests on ten compounds of lanthanides with 4f in the core, our DFT code's charge on the lanthanide was 0.03 to 0.08 e higher than VASP's, and no other element's differed by more."}, "notes": ["A Bader charge is not an oxidation state: in a salt it's usually smaller, and in an alloy it also counts how the atoms share the space.", "Our own script averages the atoms' charges, and gives any maximum of the density on a bond between two like atoms of a non-metal or metalloid to those atoms.", "The values leave out spin–orbit coupling.", "The remaining notes are on the crystal's structure and ground state.", "Pm and Tb are calculated as trivalent, with their 4f electrons held in the core, so those moments and levels are left out. Their PAW files are pslibrary's, regenerated with an added f projector that was set by agreement with VASP.", "Without spin–orbit coupling, a narrow gap in r²SCAN+rVV10 of a compound of Sb, Te, Hg or Tl can be too wide as well as too narrow.", "With spin–orbit coupling a gap in r²SCAN+rVV10 is usually too narrow, so it needn't be nearer the real one than the gap without.", "The ground state's values with spin–orbit coupling are our DFT code's without it, plus the changes that VASP finds in r²SCAN, since our DFT code can't add it with our PAW files that hold 4f electrons in the core."], "caution": "The crystal's structure or ground state is in some doubt; see the notes after the results.", "structure": {"cell": {"a": 7.471, "b": 4.371, "c": 7.574, "beta": 109.73}, "sites": [["Li", "1a", 0, 0, 0], ["Li", "1f", 0, 0.5, 0.5], ["Pm", "1e", 0.5, 0.5, 0], ["Tb", "1g", 0.5, 0, 0.5], ["Te", "2m", 0.2404, 0, 0.7421], ["Te", "2n", 0.2431, 0.5, 0.2523]], "relaxed_in": "r²SCAN+rVV10", "starting_structure": "a calculated one from the Alexandria database"}, "values": {"mean_charges_e": {"Li": 0.91, "Pm": 1.75, "Tb": 1.77, "Te": -1.33}, "mean_basin_volumes_Å3": {"Li": 4.3, "Pm": 20.2, "Tb": 18.2, "Te": 46.4}}, "ground_state": {"method": "r²SCAN+rVV10", "program": "our DFT code", "energy_above_hull_meV_per_atom": 0, "magnetic_order_without_4f_moments": "none"}, "notes_on_the_results": {"notes": ["The remaining notes are on the crystal's structure and ground state.", "The ground state's band edges weren't searched for again with spin–orbit coupling, so its gap with that may be too wide."]}, "run_times": {"this_property": ["Our DFT code, r²SCAN+rVV10 single point with Bader charges (8 atoms, 168 k-points): 41 s on 4 vCPUs (AMD EPYC)."]}}